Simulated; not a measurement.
{"formula": "ErSb2O4Cl", "space_group": "P4/mmm", "property": "band gap", "method": {"name": "HSE06, without phonons or spin–orbit coupling, but for the values that name the coupling", "program": "our DFT code", "known_error": "In our tests on six semiconductors with 4f electrons in the core, HSE06's gap was narrower than the measured one, mostly an edge of absorption, by 0.35 eV on average and by up to 0.6."}, "notes": ["Real 4f levels can lie within the gap, and absorb light below it.", "The remaining notes are on the crystal's structure and ground state.", "Er is calculated as trivalent, with its 4f electrons held in the core, so their moment and levels are left out. Its PAW file is pslibrary's, regenerated with an added f projector that was set by agreement with VASP.", "The ground state's values with spin–orbit coupling are our DFT code's without it, plus the changes that VASP finds in r²SCAN, since our DFT code can't add it with our PAW files that hold 4f electrons in the core."], "values": {"band_gap_eV": 1.76, "gap_type": "indirect", "valence_top_at": "R", "conduction_bottom_at": "Γ", "least_direct_gap_eV": 2.46, "least_direct_gap_at": "Γ", "band_gap_with_spin_orbit_eV": 1.73, "least_direct_gap_with_spin_orbit_eV": 2.44}, "structure": {"cell": {"a": 3.754, "c": 8.761}, "sites": [["Er", "1a", 0, 0, 0], ["Sb", "2h", 0.5, 0.5, 0.2769], ["O", "4i", 0, 0.5, 0.157], ["Cl", "1b", 0, 0, 0.5]], "relaxed_in": "r²SCAN", "starting_structure": "a calculated one from the Open Quantum Materials Database"}, "ground_state": {"method": "r²SCAN", "program": "our DFT code", "energy_above_hull_meV_per_atom": 0, "band_gap_eV": 1.27, "band_gap_with_spin_orbit_eV": 1.24, "magnetic_order_without_4f_moments": "none"}, "notes_on_the_results": {"notes": ["The gap with spin–orbit coupling is HSE06's, less the 0.03 eV that the coupling takes from the gap in VASP's r²SCAN on this structure. That is only an estimate. The least direct gap with it is estimated in the same way. The coupling can't be added in our DFT code, since our PAW files with 4f electrons in the core are only scalar-relativistic."]}, "run_times": {"this_property": ["Our DFT code, HSE06 single point with band energies (8 atoms, 147 k-points, bands at 3 k-points): 62 s on 16 vCPUs (Intel Xeon)."]}}